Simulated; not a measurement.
{"formula": "Zn0.733Pd0.267S", "space_group": "F-43m", "property": "random alloy", "of": {"alloy": "Zn1-xPdxS", "x": 0.267}, "method": {"name": "r²SCAN on a special quasirandom cell of 60 atoms, at 0 K and without the entropy of mixing", "program": "The DFT code, and icet 4.0 for the arrangement", "known_error": "We have no test on such alloys, and in our tests on eight alloys of two metals, the mixing energy missed the measured or fitted one by 17 meV per atom on average, and by 48 in Cu–Au."}, "notes": ["In our tests on metals, r²SCAN made strong magnets' moments 14% too large on average, and gave moments to many that have no magnetic order, which can also shift a mixing energy.", "Without a U, r²SCAN's gap in a compound with moments on an open d shell can be several times too narrow, or missing.", "The distances are means over each shared site's 4 nearest atoms."], "caution": "Some of these results are doubtful; see the notes after them.", "structure": {"cell": {"a": 5.364}, "sites": [[{"Zn": 0.733, "Pd": 0.267}, "4a", 0, 0, 0], ["S", "4c", 0.25, 0.25, 0.25]], "relaxed_in": "r²SCAN", "starting_structure": "one between the relaxed ZnS and PdS, both begun in the structure of ZnS, which is a measured one from the Crystallography Open Database"}, "values": {"mixing_energy_meV_per_atom": 47.6, "interaction_parameter_eV_per_shared_site": 0.487, "formation_energy_eV_per_atom": -0.706, "net_spin_moment_μB_per_atom": 0.04, "mean_sizes_of_spin_moments_in_atomic_spheres_μB": {"Pd": 0.14}, "density_g_per_cm3": 4.67, "volume_Å3_per_atom": 19.29, "volume_above_vegards_law_percent": -1.4, "mean_nearest_neighbour_distances_Å": {"Zn–S": 2.33, "Pd–S": 2.39}}, "ground_state": {"method": "r²SCAN", "program": "dft", "energy_above_hull_meV_per_atom": 138}, "notes_on_the_results": {"notes": ["The cell has no gap in r²SCAN, so HSE06 wasn't run.", "By a learned potential, PdS would distort in this structure and gain 99 meV per atom. Its energy and volume leave that out, while the alloy's cell was free to distort, so the mixing energy may be too low, and the departure from Vegard's law may be the distortion's.", "Among measured and predicted phases the hull is of ZnS (F-43m) and PdS (P4_2/m), and lies 90 meV per atom below the end members in this structure, from which the mixing energy is taken.", "The mixing energy takes the end members on the cell's own k-points, and would be 47.5 meV per atom with them on their usual meshes. In our tests on small cells of metals, the k-points left errors of up to 4 meV per atom in the mixing energy.", "Neither end member was found to have moments, and the cell was started with parallel spins on Pd. Another cell, which was started without spin, gave a mixing energy of 48.4 meV per atom, at x = 0.267. No other start was tried, so a lower state may exist.", "Two Pd atoms in the cell lie only 2.76 Å apart, against 3.39 for the nearest two of Zn, so its values may be those of bonded pairs.", "The structure is the supercell's average, in ZnS's symmetry, and the atoms lie up to 0.70 Å from its sites. A learned potential took the relaxation's first steps, and DFT finished it.", "The formation energy is relative to fcc Pd (ferromagnetic in r²SCAN, unlike the real metal; the moments lower that metal by about 10 meV per Pd atom), hcp Zn and orthorhombic S₈."]}, "run_times": {"this_property": ["r²SCAN single point, 2 runs (2 atoms): 5 s (6×6×6 k-mesh, spin-polarised) and 5 s (1,024 k-points) on 4 vCPUs (Intel Xeon).", "r²SCAN relaxation (2 atoms, 6×6×6 k-mesh, 4 steps): 4 s on 4 vCPUs (Intel Xeon).", "r²SCAN single point with band energies, 2 runs (2 atoms, 6×6×6 k-mesh): 4 s (bands at 2 k-points) and 5 s (bands at 68 k-points) on 4 vCPUs (Intel Xeon).", "The learned potential PET-MAD, first guess at the structure, which DFT may not use (2 atoms): 9 s on 4 vCPUs (AMD EPYC).", "r²SCAN single point, 11 runs: from 4 s (2 atoms, 12×12×12 k-mesh, light settings) to 19 s (2 atoms, 2,880 k-points) on 4 vCPUs, summing to 1.7 min.", "r²SCAN single point, 2 runs (60 atoms, 96 k-points): 2.4 min and 6.1 min (spin-polarised) on 16 vCPUs (AMD EPYC).", "r²SCAN relaxation, 4 runs (2 atoms): from 5 s (1,024 k-points, 2 steps) to 13 s (5,488 k-points, 5 steps) on 4 vCPUs (AMD EPYC), summing to 34 s.", "r²SCAN relaxation, 2 runs (60 atoms, 48 k-points): 4.0 min (7 steps) and 7.5 min (spin-polarised, 6 steps) on 16 vCPUs (AMD EPYC).", "r²SCAN single point with band energies (2 atoms, 10×10×10 k-mesh, bands at 177 k-points): 7 s on 4 vCPUs (Intel Xeon).", "The learned potential PET-OMat, relaxations of the shaken end members, with the choice of their supercell (60 atoms): 1.8 min on 4 vCPUs (AMD EPYC).", "icet and the learned potential PET-OMat, search for a special quasirandom structure, and its relaxation to start DFT from (60 atoms): 43 s on 4 vCPUs (AMD EPYC).", "Together these used 5.7 vCPU-hours.", "Its runs, timed or not, include those on its pure end members."]}}